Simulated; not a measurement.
{"subject": "Diffusion of one Ir adatom on Ir(111) with Cr in a quarter of its top layer", "series": ["Ir adatoms on Ir(111), with a solute in a quarter of its top layer, in which the solute changes"], "substrate": "The cell has Cr₄Ir₆₀ and one adatom, in 10.83 × 10.83 Å at 60°, and is 22.1 Å high. It was cut from the fcc crystal (a = 3.830 Å in PBEsol), with close-packed rows along x, and its lowest 32 atoms are held. The added element's arrangement is a chosen model, p(2×2), and wasn't compared with others, such as mixed, clustered or misfitted ones. In PBEsol the slab's moments of over 0.3 μB are all parallel. The clean slab was relaxed in each semilocal method, also from one random shake, which found nothing lower by over 0.02 eV. No other reconstruction was tried, whatever the real face does.", "method": {"PBEsol": "Plane-wave PAW in the DFT code, with a cutoff of 420 eV (the middle of a smooth one), 3 × 3 k-points centred on Γ, Gaussian smearing of 0.15 eV extrapolated to zero, and a dipole correction. Spin is collinear, with a free moment. Each site and saddle is converged to 0.03 eV/Å on DFT's own forces, and each saddle's DFT curvature along its path is negative or nearly zero, unless a doubt says otherwise. Forces had an SCF tolerance of 1e-6 eV an atom, which is looser than the default. Each energy had the default, and the program's search for lower electronic states. In a magnetic slab that search keeps the order of the slab's moments.", "r²SCAN+rVV10": "Converged in the same way at its own lattice constant (+0.1%), with a cutoff of 570 eV. Its points began at PBEsol's, and it had no search of its own for other sites or paths.", "RPBE": "Converged in the same way at its own lattice constant (+1.5%), with a cutoff of 420 eV. Its points began at PBEsol's, and it had no search of its own for other sites or paths.", "search": "The learned potential PET-OMat-S v1.0.0, corrected to this case's 20 PBEsol points, proposed the structures. From 12 unlike places it found 4 sites and traced 7 paths between sites, and 6 exchanges with one surface atom, of which DFT followed the lowest if it came within about 0.6 eV of the hops. Every energy here is DFT's, but which sites a saddle joins, and the stability of each point in other directions, rest on that corrected potential. An exchange that DFT didn't follow can still end far below the adatom's lowest site.", "left_out": "The energies have no zero-point or thermal part, and no spin–orbit coupling. The cell is neutral, and the surface has no defects but those named."}, "known_errors": ["No measurement on a strained, capped, alloyed or partly covered metal was compared. Against 87 measured barriers on flat faces, mostly of metals, r²SCAN+rVV10's median error is 26% (0.08 eV), more often too high than too low, which misses our mark of 20%. Between cases that share an adatom or a substrate and differ by over 0.1 eV, it has the right order in 169 of 186 pairs, with a mean error of 47% of the mean difference. The measurements have errors too, and those of different laboratories sometimes differ severalfold. On the 67 that all three have, the median errors are 25% in r²SCAN+rVV10, 26% in PBEsol and 19% in RPBE.", "Against 26 measured adsorption energies of metal atoms, nearly all on metals, r²SCAN+rVV10's median error is 26% (0.53 eV; always guessing the measured median gives 15%), and it binds too strongly in 21. That misses our mark of 10%.", "A harder search from other starts, begun on another potential, was made for 24 random cases of this sort. It changed none of 31 barriers by over 0.03 eV, and 2 more had a value in only one of the searches. Rearranged structures are only met by chance, and it met one over 0.1 eV below the usual search's lowest in 1 of those cases. In one its lowest site was 1.6 eV (20%) higher.", "In 15 random cases on flat metals, two more layers with a finer k-mesh and more vacuum changed barriers by a mean of 0.01 eV (2% of their mean size) and at most 0.03 eV, and adsorption energies by a mean of 0.04 eV (1% or less of their mean size) and at most 0.14 eV. In 1 case the larger cell gave no barrier. In one more the two cells' lowest sites were unlike structures, 2.8 eV apart.", "In 11 random cases on flat metals, a wider cell changed barriers by a mean of 0.01 eV (3% of their mean size) and at most 0.07 eV, and adsorption energies by a mean of 0.04 eV (1% of their mean size) and at most 0.11 eV. In one more the two cells' lowest sites were unlike structures, 1.1 eV apart."], "meanings": "An adsorption energy is from the clean slab and the free atom, and is negative where the atom binds. A barrier for hopping is the highest saddle on the lowest route that was found from the adatom's lowest site to a copy of it, less that site's energy. A structure counts as rearranged, and not as a site, if an atom of the slab has left its place, or if the adatom lies over 2 Å below where it would touch the slab from above (by covalent radii).", "doubts": ["Some of these results are doubtful; see the notes after them."], "energies_eV": {"barrier for hopping, in the easiest direction": {"PBEsol": 0.816, "r²SCAN+rVV10": 0.211, "RPBE": 0.464}, "adsorption energy": {"PBEsol": -6.867, "r²SCAN+rVV10": -5.63, "RPBE": -5.176}}, "agreement_between_methods": ["The barrier for hopping spans 0.605 eV among these 3 methods, or 122% of their mean size.", "The adsorption energy spans 1.691 eV among these 3 methods, or 29% of their mean size.", "They agree on the sign of each energy that more than one of them gives."], "rates_per_second": {"about": "At 25, 100, 250 and 400 °C, for crossing one copy of that saddle from the site that its barrier counts from, by transition-state theory with no tunnelling or recrossing. Every method takes PBEsol's prefactors, which treat the adatom alone, on a held slab, as a quantum harmonic oscillator. The prefactors haven't been checked against measurements, and an error of 0.1 eV in a barrier changes a rate 49-fold at 25 °C and 5.6-fold at 400 °C.", "hopping, in the easiest direction": {"prefactor": "2.3e12, 2.3e12, 2.3e12, 2.3e12 (from vibrations of 2.7, 2.9 and 4.8 THz at the site, and 3.2 and 5.0 THz across the saddle)", "PBEsol": "3.7e-2, 2.2e1, 3.2e4, 1.8e6", "r²SCAN+rVV10": "6.2e8, 3.2e9, 2.1e10, 6.0e10", "RPBE": "3.3e4, 1.2e6, 7.8e7, 7.7e8", "fastest_over_slowest": "1.7e10, 1.5e8, 6.7e5, 3.4e4"}}, "routes_in_PBEsol": {"barrier for hopping, in the easiest direction": "Routes of this height span the whole plane. On the corrected potential one of them has 4 moves, of 1.2, 1.2, 1.9 and 1.9 Å, and advances by (5.4, 0.0) Å."}, "sites_and_saddles_in_PBEsol": {"lowest site": {"place": "0.3 Å from an hcp hollow (above an atom of the second layer)", "nearest_neighbours_A": "1 Cr at 2.19, 2 Ir at 2.48", "height_over_the_clean_slab's_outermost_atom_A": 1.61, "most_displaced_atom_of_the_slab": "Cr, by 0.24 Å", "adatom's_Bader_charge_e": -0.25, "adatom's_Hirshfeld_moment_muB_along_the_top_layer's": -0.19, "change_in_the_work_function_eV": -0.33, "atoms_around_the_adatom_A": "Ir 0.00 0.00 0.00; Cr 0.00 -1.45 -1.64; Ir 1.49 1.22 -1.56; Ir -1.49 1.22 -1.56; Ir 2.71 -1.21 -1.60; Ir -2.71 -1.21 -1.60; Ir 0.00 0.34 -3.72; Ir 0.00 3.51 -1.61; Ir 1.34 -3.56 -1.61; Ir -1.34 -3.56 -1.61"}, "saddle of the hop": {"energy_over_the_lowest_site_eV": 0.816, "place": "a bridge", "nearest_neighbours_A": "2 Ir at 2.38", "height_over_the_clean_slab's_outermost_atom_A": 1.88, "most_displaced_atom_of_the_slab": "Ir, by 0.16 Å", "adatom's_Bader_charge_e": -0.19, "adatom's_Hirshfeld_moment_muB_along_the_top_layer's": 0.32, "change_in_the_work_function_eV": -0.46, "adatom's_rough_share_of_the_motion_along_the_path": 0.89, "atoms_around_the_adatom_A": "Ir 0.00 0.00 0.00; Ir 1.50 0.06 -1.85; Ir -1.50 0.06 -1.85; Cr 0.00 -2.34 -1.80; Ir 0.00 2.35 -1.83; Ir 2.75 -2.35 -1.88; Ir -2.75 -2.35 -1.89; Cr 2.73 2.37 -1.90; Cr -2.73 2.37 -1.90; Ir 0.00 -0.79 -4.01"}}, "clean_surface": {"work_function_eV": {"PBEsol": 5.48, "r²SCAN+rVV10": 5.42, "RPBE": 5.16}, "top_layer's_d_band_centre_from_the_Fermi_level_eV": {"PBEsol": {"Cr": -0.11, "Ir": -2.12}}, "largest_Hirshfeld_moment_of_an_atom_muB": {"PBEsol": 2.19, "r²SCAN+rVV10": 3.1, "RPBE": 2.7}}, "free_atom": {"moment_muB": {"PBEsol": 3.0, "r²SCAN+rVV10": 3.0, "RPBE": 3.0}}, "notes_on_the_results": {"doubts": ["For the lowest site, saddle of the hop and clean slab, the program warned in r²SCAN+rVV10 that it couldn't confirm the electronic state as the lowest.", "For the saddle of the hop, the program warned in RPBE that it couldn't confirm the electronic state as the lowest."]}, "run_times": ["r²SCAN+rVV10 relaxation of a bulk metal in the DFT code (1 atoms): 12 s on 8 vCPUs (AMD EPYC).", "r²SCAN+rVV10 relaxation of a clean slab (64 atoms): 821 s on 16 vCPUs (AMD EPYC).", "PBEsol relaxation of a bulk metal in the DFT code (1 atoms): 8 s on 8 vCPUs (AMD EPYC).", "PBEsol relaxation of a clean slab, 2 runs (64 atoms): 41 to 177 s each on 16 vCPUs (AMD EPYC).", "search for sites and paths on the learned potential PET-OMat-S v1.0.0 (65 atoms): 271 s on 8 vCPUs (AMD EPYC).", "PBEsol single points that steer the search in the DFT code, 7 runs (65 atoms): 206 to 516 s each on 16 vCPUs (AMD EPYC, Intel Xeon).", "search for sites and paths on the learned potential PET-OMat-S v1.0.0, corrected to the DFT points so far, 2 runs (65 atoms): 202 to 377 s each on 8 vCPUs (AMD EPYC).", "PBEsol points that settle a minimum, and its search for lower states, in the DFT code (65 atoms): 514 s on 16 vCPUs (Intel Xeon).", "PBEsol points that settle a saddle, and its search for lower states, in the DFT code (65 atoms): 598 s on 16 vCPUs (AMD EPYC).", "PBEsol single point of a clean slab, with the search for lower states, in the DFT code (64 atoms): 176 s on 16 vCPUs (AMD EPYC).", "PBEsol states of a free atom in the DFT code (1 atoms): 30 s on 8 vCPUs (AMD EPYC).", "PBEsol single points for the adatom's vibrations in the DFT code, 2 runs (65 atoms): 243 to 252 s each on 16 vCPUs (AMD EPYC).", "r²SCAN+rVV10 single point of a clean slab, with the search for lower states, in the DFT code (64 atoms): 1,778 s on 16 vCPUs (Intel Xeon).", "r²SCAN+rVV10 states of a free atom in the DFT code (1 atoms): 242 s on 8 vCPUs (AMD EPYC).", "r²SCAN+rVV10 points that settle a minimum, and its search for lower states, in the DFT code (65 atoms): 851 s on 16 vCPUs (AMD EPYC).", "r²SCAN+rVV10 points that settle a saddle, and its search for lower states, in the DFT code (65 atoms): 1,069 s on 16 vCPUs (AMD EPYC).", "RPBE relaxation of a bulk metal in the DFT code (1 atoms): 9 s on 8 vCPUs (AMD EPYC).", "RPBE relaxation of a clean slab, 2 runs (64 atoms): 38 to 220 s each on 16 vCPUs (AMD EPYC).", "RPBE single point of a clean slab, with the search for lower states, in the DFT code (64 atoms): 199 s on 16 vCPUs (AMD EPYC).", "RPBE states of a free atom in the DFT code (1 atoms): 49 s on 8 vCPUs (AMD EPYC).", "RPBE points that settle a minimum, and its search for lower states, in the DFT code (65 atoms): 320 s on 16 vCPUs (AMD EPYC).", "RPBE points that settle a saddle, and its search for lower states, in the DFT code (65 atoms): 1,754 s on 16 vCPUs (AMD EPYC)."]}